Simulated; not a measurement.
{"formula": "Mg15Ti", "space_group": "P-6m2", "property": "relaxed structure and formation energy", "method": {"name": "r²SCAN", "program": "dft", "known_error": "On alloys and other crystals with few anions or none in our tests, it missed measured formation enthalpies by 0.05 eV per atom and volumes by 1.5% on average. Its competing phases and elements may have used any of our builds. Put on one zero, their energies agreed within 0.13 meV per atom in nine of ten, but about one magnetic run in fifty ended in another state."}, "notes": ["A learned potential took the relaxation's first steps, and DFT finished it. No distortion of lower symmetry was looked for, except any that an order of spins or orbitals brings, so the crystal may be unstable against one.", "The hull is built from a list of measured and predicted phases of these elements, in the same method. Most of those were relaxed by a learned potential and then loosely by DFT, which in a few left the potential's cell as it was.", "In our tests the cohesive energies of 22 transition metals missed by 0.4 eV per atom on average, and a compound carries its elements' errors in proportion.", "The states at the Fermi level are averaged over about 0.1 eV.", "A label such as Mg1 counts that element's sites, in the structure's order.", "The formation energy is relative to hcp Mg and ω-Ti (lower in r²SCAN than its usual form).", "Our list of phases has no other structure of this formula, so none was compared.", "The relaxed crystal is itself among the listed phases, one from the Materials Project.", "r²SCAN can give a metal moments that are too large, or that the real one lacks, and can choose the wrong order."], "caution": "Some of these results are doubtful; see the notes after them.", "structure": {"cell": {"a": 6.354, "c": 10.157}, "sites": [["Mg", "1a", 0, 0, 0], ["Mg", "2h", "1/3", "2/3", 0.2519], ["Mg", "3j", 0.5002, 0.4998, 0], ["Mg", "3k", 0.5015, 0.4985, 0.5], ["Mg", "6n", 0.8362, 0.1638, 0.2539], ["Ti", "1b", 0, 0, 0.5]], "relaxed_in": "r²SCAN", "before_relaxation": {"source": "a calculated one from the Alexandria database", "space_group": "P-6m2", "cell": {"a": 6.369, "c": 10.166}, "sites": [["Mg", "1a", 0, 0, 0], ["Mg", "2h", "1/3", "2/3", 0.2542], ["Mg", "3j", 0.5004, 0.4996, 0], ["Mg", "3k", 0.5015, 0.4985, 0.5], ["Mg", "6n", 0.8376, 0.1624, 0.2571], ["Ti", "1b", 0, 0, 0.5]]}}, "values": {"formation_energy_eV_per_atom": 0.038, "energy_above_hull_meV_per_atom": 38, "cohesive_energy_eV_per_atom": 1.86, "band_gap_eV": 0.0, "states_at_fermi_level_per_eV_per_atom": 0.46, "unenhanced_sommerfeld_coefficient_mJ_per_K2_per_mol_of_atoms": 1.09, "density_g_per_cm3": 1.93, "volume_Å3_per_atom": 22.19, "magnetic_order": "antiferromagnetic", "kind_of_order_is_decided_in_this_method": true, "net_moment_μB_per_formula_unit": 0.0, "dimensions_of_bonding": 3, "is_polar": false, "nearest_neighbours_Å": {"Mg–Ti": 3.08, "Mg–Mg": 3.1}, "neighbours": {"Mg1": "12 Mg (6 at 3.15 and 6 at 3.18 Å) [anticuboctahedron]", "Mg2": "12 Mg (3 at 3.13, 3 at 3.15 and 6 at 3.18 Å) [anticuboctahedron]", "Mg3": "12 Mg (2 at 3.15, 6 at 3.17 and 4 at 3.18 Å) [anticuboctahedron]", "Mg4": "10 Mg at 3.10 to 3.21 Å and 2 Ti at 3.18 Å [anticuboctahedron]", "Mg5": "1 Ti at 3.08 Å and 11 Mg at 3.10 to 3.23 Å [anticuboctahedron]", "Ti": "12 Mg (6 at 3.08 and 6 at 3.18 Å) [anticuboctahedron]"}, "lowest_mixture_of_other_formulas": [{"formula": "Mg", "share_of_atoms": 0.938}, {"formula": "Ti", "share_of_atoms": 0.062}], "energy_above_that_mixture_meV_per_atom": 38}, "notes_on_the_results": {"notes": ["A non-collinear magnetic order, of which none was calculated, is likely to be lower.", "In its magnetic order, a distortion strains the crystal by up to 0.3% and shifts atoms by up to 0.02 Å, which is averaged out in the structure that is given."]}, "run_times": {"relaxation_and_ground_state": ["The learned potential PET-MAD, first guess at the structure, which DFT may not use (16 atoms): 12 s on 4 vCPUs (AMD EPYC).", "r²SCAN single point, 3 runs (16 atoms): from 19 s (144 k-points, light settings) to 41 s (144 k-points, spin-polarised, light settings) on 4 vCPUs (AMD EPYC), summing to 85 s.", "r²SCAN single point, 6 runs (spin-polarised): from 18 s (32 atoms, 72 k-points, light settings) to 2.0 min (32 atoms, 324 k-points) on 16 vCPUs (AMD EPYC), summing to 4.5 min.", "r²SCAN relaxation, 3 runs (spin-polarised): from 24 s (16 atoms, 144 k-points, 4 steps) to 3.5 min (32 atoms, 324 k-points, 5 steps) on 16 vCPUs (AMD EPYC), summing to 4.9 min.", "r²SCAN single point with band energies (32 atoms, 324 k-points, bands at 73 k-points, spin-polarised): 3.2 min on 16 vCPUs (AMD EPYC).", "Together these used 3.5 vCPU-hours."]}}